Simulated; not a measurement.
{"formula": "LiSbF4", "space_group": "P2_13", "property": "infrared spectrum", "method": {"name": "r²SCAN, from the harmonic vibrations at Γ and the Born charges", "program": "dft", "known_error": "In our tests of r²SCAN on 200 measured infrared and Raman lines of 41 crystals, half of the frequencies were within 1.6% and nine in ten within 7%, soft ones worst, but no intensity was compared with a measurement."}, "notes": ["By symmetry, the optical modes are 6A + 6E, seen in Raman spectra alone; and 17T, seen in both Raman and infrared spectra.", "Only a few kinds of bond are examined in naming a mode's motion, so it may also stretch others.", "The lines are at their harmonic, transverse frequencies. Stability away from Γ wasn't calculated. Intensities are areas, averaged over directions and for a mole of the formula as it's written. A relative one has the largest as 100, and is null where symmetry forbids the line. Only the main shares of the kinetic energy are given.", "The values leave out spin–orbit coupling.", "The remaining notes are on the crystal's structure and ground state.", "The gap of a halide in r²SCAN is typically 25 to 35% too narrow, by our tests."], "caution": "Some of these results are doubtful; see the notes after them.", "structure": {"cell": {"a": 6.845}, "sites": [["Li", "4a", 0.0837, 0.0837, 0.0837], ["Sb", "4a", 0.3999, 0.3999, 0.3999], ["F", "4a", 0.928, 0.928, 0.928], ["F", "12b", 0.039, 0.6252, 0.1806]], "relaxed_in": "r²SCAN", "starting_structure": "a calculated one from the Materials Project"}, "values": {"infrared_active_lines": 17, "strongest_line_cm-1": 520, "its_intensity_km_per_mol": 480, "total_intensity_km_per_mol": 2056, "highest_polar_longitudinal_frequency_cm-1": 646, "lines": [{"frequency_cm-1": 35, "symmetry": "E", "relative_intensity": null, "raman_active": true, "kinetic_energy": "Sb 70%, F 29%"}, {"frequency_cm-1": 37, "symmetry": "T", "relative_intensity": 52, "raman_active": true, "kinetic_energy": "F 54%, Sb 45%"}, {"frequency_cm-1": 73, "symmetry": "T", "relative_intensity": 7, "raman_active": true, "kinetic_energy": "Sb 52%, F 48%"}, {"frequency_cm-1": 84, "symmetry": "E", "relative_intensity": null, "raman_active": true, "kinetic_energy": "F 91%"}, {"frequency_cm-1": 101, "symmetry": "A", "relative_intensity": null, "raman_active": true, "kinetic_energy": "Sb 71%, F 26%"}, {"frequency_cm-1": 107, "symmetry": "T", "relative_intensity": 7, "raman_active": true, "kinetic_energy": "F 91%"}, {"frequency_cm-1": 120, "symmetry": "A", "relative_intensity": null, "raman_active": true, "kinetic_energy": "F 99%"}, {"frequency_cm-1": 120, "symmetry": "T", "relative_intensity": 36, "raman_active": true, "kinetic_energy": "F 69%, Sb 28%"}, {"frequency_cm-1": 124, "symmetry": "T", "relative_intensity": 1, "raman_active": true, "kinetic_energy": "F 83%"}, {"frequency_cm-1": 142, "symmetry": "E", "relative_intensity": null, "raman_active": true, "kinetic_energy": "F 89%"}, {"frequency_cm-1": 166, "symmetry": "T", "relative_intensity": 34, "raman_active": true, "kinetic_energy": "F 80%, Sb 17%"}, {"frequency_cm-1": 200, "symmetry": "T", "relative_intensity": 2, "raman_active": true, "kinetic_energy": "F 84%"}, {"frequency_cm-1": 227, "symmetry": "T", "relative_intensity": 23, "raman_active": true, "kinetic_energy": "F 83%, Sb 16%"}, {"frequency_cm-1": 235, "symmetry": "E", "relative_intensity": null, "raman_active": true, "kinetic_energy": "F 96%"}, {"frequency_cm-1": 235, "symmetry": "T", "relative_intensity": 3, "raman_active": true, "kinetic_energy": "F 92%"}, {"frequency_cm-1": 237, "symmetry": "A", "relative_intensity": null, "raman_active": true, "kinetic_energy": "F 74%, Sb 17%"}, {"frequency_cm-1": 269, "symmetry": "T", "relative_intensity": 2, "raman_active": true, "kinetic_energy": "F 92%"}, {"frequency_cm-1": 272, "symmetry": "A", "relative_intensity": null, "raman_active": true, "kinetic_energy": "F 95%"}, {"frequency_cm-1": 289, "symmetry": "T", "relative_intensity": 0, "raman_active": true, "kinetic_energy": "F 95%"}, {"frequency_cm-1": 420, "symmetry": "E", "relative_intensity": null, "raman_active": true, "kinetic_energy": "Li 71%, F 21%"}, {"frequency_cm-1": 422, "symmetry": "T", "relative_intensity": 21, "raman_active": true, "kinetic_energy": "Li 79%", "motion": "stretches Li–F"}, {"frequency_cm-1": 442, "symmetry": "T", "relative_intensity": 2, "raman_active": true, "kinetic_energy": "Li 71%, F 21%"}, {"frequency_cm-1": 476, "symmetry": "A", "relative_intensity": null, "raman_active": true, "kinetic_energy": "Li 82%, F 17%", "motion": "stretches Li–F"}, {"frequency_cm-1": 489, "symmetry": "T", "relative_intensity": 68, "raman_active": true, "kinetic_energy": "Li 80%, F 18%", "motion": "stretches Li–F"}, {"frequency_cm-1": 520, "symmetry": "T", "relative_intensity": 100, "raman_active": true, "kinetic_energy": "F 75%, Li 22%", "motion": "stretches Li–F"}, {"frequency_cm-1": 520, "symmetry": "E", "relative_intensity": null, "raman_active": true, "kinetic_energy": "F 74%, Li 22%", "motion": "stretches Li–F"}, {"frequency_cm-1": 531, "symmetry": "T", "relative_intensity": 1, "raman_active": true, "kinetic_energy": "F 88%"}, {"frequency_cm-1": 568, "symmetry": "A", "relative_intensity": null, "raman_active": true, "kinetic_energy": "F 89%"}, {"frequency_cm-1": 586, "symmetry": "T", "relative_intensity": 70, "raman_active": true, "kinetic_energy": "F 80%", "motion": "stretches Li–F"}]}, "ground_state": {"method": "r²SCAN", "program": "dft", "energy_above_hull_meV_per_atom": 0, "magnetic_order": "none"}, "notes_on_the_results": {"notes": ["The Born charges, as means over directions and each element's atoms, are 1.17 for Li, 3.68 for Sb and −1.21 for F. A line's dipole needn't follow from the mean Born charges, since their principal values run from −1.98 to −0.55 for F. A flat surface's strongest phonon polariton, at which the permittivity is −1, lies at 622 cm⁻¹, and most of its motion is that of lines of higher frequency than the one at 520 cm⁻¹.", "The polar mode at 37 cm⁻¹ is so soft that a small error in the forces would move it far.", "In this method a strain lowers the structure's energy, so it is mechanically unstable, and these values are for it undistorted.", "The remaining notes are on the crystal's structure and ground state.", "Learned potentials relaxed some other structures of this formula and put them higher, and DFT didn't calculate them, so one may still be lower."]}, "run_times": {"this_property": ["r²SCAN DFPT Γ-point phonons, permittivity and Born charges with their ground state (24 atoms, 32 k-points, further k-points of its own for the field's response): 36 s on 16 vCPUs (AMD EPYC)."]}}